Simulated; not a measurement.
{"formula": "Rb2CeInBr6", "space_group": "P2_1/c", "property": "orbital make-up of the electronic states", "method": {"name": "r²SCAN+U (U = 1 eV on Ce), with Löwdin's projections of the states", "program": "dft", "known_error": "We haven't tested it with a U on an f shell, and without a U another choice of orbitals often changes a share by 10 to 60% of itself, and typically moves a centre by 0.1 eV, or by 0.3 for an early metal's d and 0.7 for a metal's p."}, "notes": ["The DFT code projects the states on free atoms' orbitals, made orthogonal by Löwdin's method, and our own script averages over energy, so counts and shares are approximate.", "A shell's centre is the mean energy of the middle 80% of its filled states, over all its element's atoms, and its marks are the means around their 10% and 90% points. Its count includes its share of the bonds, so a formally empty shell has one too.", "Energies are from the valence-band top, and states are counted down to −12 eV, or −17 for Rb 4p, Ce 5d, In 5s, In 5p and Br 4p. A shell may have gaps between its marks, so its centre is a mean and needn't be a level. Weight in a distant band can pull a mark far out, and the centre too.", "The U lowers the filled states of the shell that it acts on and raises the empty ones, so these figures depend on its size.", "The shares of the highest filled and the lowest empty state are means over any states that are degenerate with them. Those within 0.3 eV can differ, since a flatter band nearby can outweigh that state.", "The rest of the states lies in shells that aren't named, such as most elements' outer s, or in no orbital, as between the atoms. Most metals' empty p shells aren't projected on, so their neighbours' counts and shares take in part of that weight.", "The d shell of Ce is wide enough to take in part of the neighbours' states, so its weight in the filled states can be too high.", "These states are calculated without spin–orbit coupling, which would split Br 4p, Ce 4f, In 5p and Rb 4p.", "The remaining notes are on the crystal's structure and ground state.", "In our tests on UO₂, CeO₂ and CeF₃, the gap in r²SCAN+U was about 1 to 3 eV too narrow (against the measured gaps in Chen and Kaltsoyannis, J. Phys. Chem. C 126, 11426, 2022; Lukens et al., Chemical Science, 2023; and Itoh et al., Journal of Luminescence, 2009).", "r²SCAN+U can choose the wrong magnetic order, or give one to a crystal that really has none."], "caution": "The crystal's structure or ground state is in some doubt; see the notes after the results.", "structure": {"cell": {"a": 7.949, "b": 8.668, "c": 13.684, "beta": 122.89}, "sites": [["Rb", "4e", 0.2905, 0.0856, 0.7545], ["Ce", "2a", 0, 0, 0], ["In", "2d", 0.5, 0, 0.5], ["Br", "4e", 0.1118, 0.0461, 0.2391], ["Br", "4e", 0.2347, 0.7142, 0.0663], ["Br", "4e", 0.3534, 0.1767, 0.0529]], "relaxed_in": "r²SCAN+U (U = 1 eV on Ce)", "starting_structure": "a calculated one from the Alexandria database"}, "values": {"filled_shells": {"Rb 4p": {"electrons_per_atom": 6.0, "centre_eV": -10.43, "lower_mark_eV": -10.5, "upper_mark_eV": -10.4}, "Ce 5d": {"electrons_per_atom": 1.6, "centre_eV": null, "lower_mark_eV": null, "upper_mark_eV": -2.1}, "Ce 4f": {"electrons_per_atom": 1.2, "centre_eV": -0.13, "lower_mark_eV": -1.7, "upper_mark_eV": 0.0}, "In 5s": {"electrons_per_atom": 1.9, "centre_eV": -2.43, "lower_mark_eV": -4.4, "upper_mark_eV": -0.4}, "In 5p": {"electrons_per_atom": 0.8, "centre_eV": null, "lower_mark_eV": null, "upper_mark_eV": -2.1}, "Br 4p": {"electrons_per_atom": 5.5, "centre_eV": -2.29, "lower_mark_eV": -3.2, "upper_mark_eV": -1.7}}, "shares_within_0.3_eV_of_the_valence_band_top_percent": {"Ce 4f": 95, "Br 4p": 3, "In 5s": 2}, "shares_within_0.3_eV_of_the_conduction_band_bottom_percent": {"Ce 4f": 95, "Br 4p": 3, "In 5p": 1, "the rest": 1}, "shares_of_the_highest_filled_state_percent": {"Ce 4f": 100}, "shares_of_the_lowest_empty_state_percent": {"Ce 4f": 95, "In 5p": 3, "Br 4p": 1, "the rest": 1}, "other_spins_edge_below_the_valence_band_top_eV": 0.24, "other_spins_edge_above_the_conduction_band_bottom_eV": 0.86, "top_and_bottom_have_opposite_spins": false}, "ground_state": {"method": "r²SCAN+U", "program": "dft", "energy_above_hull_meV_per_atom": 31, "magnetic_order": "ferromagnetic", "kind_of_order_is_decided_in_this_method": false}, "notes_on_the_results": {"notes": ["Part of Ce 5d lies far down, among the s bands, which pull its lower mark down to −13.9 eV, and can pull its centre too, which comes out at −3.86 eV, so neither is given as a value.", "Part of In 5p lies far down, among the s bands, which pull its lower mark down to −14.4 eV, and can pull its centre too, which comes out at −4.49 eV, so neither is given as a value.", "The highest energy at which Rb 4p holds most of the states is −10.37 eV, and the next band begins 5.95 eV above that.", "The remaining notes are on the crystal's structure and ground state.", "The magnetic order is undecided, since the lowest states are too close to rank with confidence. The spins lie 7.9 Å or more apart and hardly couple, so they would be paramagnetic at all but the lowest temperatures.", "The electrons with a U may settle in several states, and this is the lowest that a search found in this cell."]}, "run_times": {"this_property": ["r²SCAN+U single point with density of states (20 atoms, 36 k-points, 245-point k-mesh for the density of states, spin-polarised): 3.6 min on 16 vCPUs (Intel Xeon)."]}}